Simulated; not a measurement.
{"formula": "C13H17NO", "space_group": "P2_1", "property": "band gap under pressure", "method": {"name": "r²SCAN+rVV10, from cells of slightly less and more volume with the shape and atoms relaxed, at 0 K", "program": "dft", "known_error": "In our tests of r²SCAN on nine mostly stiff crystals without moments, the gap's dE/d ln V was on average 1.0 eV from the measured one and its dE/dP 7 meV per GPa, though a soft crystal's error per GPa can be many times that."}, "notes": ["Its molecules, chains or layers are only weakly bound to one another, so the modulus, and any slope per GPa, is rough.", "The remaining notes are on the crystal's structure and ground state.", "In a crystal of molecules, the gap in r²SCAN+rVV10 was typically 35 to 45% narrower than by G₀W₀ in our tests."], "caution": "Some of these results are doubtful; see the notes after them.", "values": {"gap_slope_with_pressure_meV_per_GPa": -62.5, "gap_slope_with_log_volume_eV": 0.81, "least_direct_gap_slope_with_log_volume_eV": 1.57, "hydrostatic_bulk_modulus_GPa": 13.0}, "structure": {"cell": {"a": 5.144, "b": 6.468, "c": 15.927, "beta": 91.61}, "sites": [["C", "2a", 0.0012, 0, 0.284], ["C", "2a", 0.0598, 0.177, 0.3416], ["C", "2a", 0.0772, 1.0107, 0.6076], ["C", "2a", 0.117, 0.8405, 0.6593], ["C", "2a", 0.1381, 0.5165, 0.4473], ["C", "2a", 0.1622, 0.6311, 0.044], ["C", "2a", 0.1735, 0.7232, 0.1974], ["C", "2a", 0.192, 0.8057, 0.1079], ["C", "2a", 0.2784, 0.1852, 0.3953], ["C", "2a", 0.315, 0.3537, 0.4486], ["C", "2a", 0.3402, 0.3785, 0.1515], ["C", "2a", 0.3575, 0.4577, 0.0615], ["C", "2a", 0.374, 0.5546, 0.2146], ["H", "2a", -0.0213, 0.6597, 0.2056], ["H", "2a", 0.0351, 0.0675, 0.9532], ["H", "2a", 0.0432, 0.9242, 0.0972], ["H", "2a", 0.1661, 0.6474, 0.4892], ["H", "2a", 0.1823, 0.6912, 0.9802], ["H", "2a", 0.2139, 0.1383, 0.6101], ["H", "2a", 0.1494, 0.3059, 0.1594], ["H", "2a", 0.2848, 0.8313, 0.7015], ["H", "2a", 0.3261, 0.3311, 0.0168], ["H", "2a", 0.382, 0.8807, 0.102], ["H", "2a", 0.3896, 0.9405, 0.2701], ["H", "2a", 0.3548, 0.4991, 0.2789], ["H", "2a", 0.4194, 0.0605, 0.396], ["H", "2a", 0.4837, 0.3585, 0.4908], ["H", "2a", 0.4317, 0.1226, 0.7898], ["H", "2a", 0.4455, 0.0163, 0.9483], ["H", "2a", 0.4856, 0.2578, 0.164], ["O", "2a", 0.2266, 0.4606, 0.7384], ["N", "2a", 0.205, 0.8896, 0.2583]], "relaxed_in": "r²SCAN+rVV10", "starting_structure": "a measured one from the Crystallography Open Database"}, "ground_state": {"method": "r²SCAN+rVV10", "program": "dft", "energy_above_hull_meV_per_atom": 100, "band_gap_eV": 3.93, "magnetic_order": "none"}, "notes_on_the_results": {"notes": ["With 2% less and more volume (steps of 0.02 in ln V), and the shape and atoms relaxed, the pressure changes by +0.29 and −0.24 GPa, which is a bulk modulus of 13.0 GPa. Each 1% of volume changes a by 0.26%, b by 0.37% and c by 0.37%, and the angles too.", "The r²SCAN+rVV10 gap changes by −18 meV when squeezed and by +15 meV when stretched, so dE/d ln V is 0.81 eV and dE/dP is −62.5 meV per GPa.", "The least direct gap changes by −33 meV when squeezed and by +30 meV when stretched, so its dE/d ln V is 1.57 eV and its dE/dP is −120.5 meV per GPa.", "Its elastic constants didn't settle whether the structure is mechanically stable, and these results are for it with its symmetry kept.", "A slope of under 1 eV in the volume is within the method's error, so even its sign is unsure.", "The remaining notes are on the crystal's structure and ground state.", "Its volume ends 7% smaller than in the measured structure from which it began. The calculation leaves out thermal and zero-point expansion."]}, "run_times": {"this_property": ["r²SCAN+rVV10 relaxation in a fixed cell, 9 runs (64 atoms, 72 k-points): from 35 s (1 step) to 1.7 min (8 steps) on 16 vCPUs, summing to 10 min.", "r²SCAN+rVV10 single point with band energies, 3 runs (64 atoms, 24 k-points, bands at 39 k-points): 18 to 32 s each on 16 vCPUs (Intel Xeon), summing to 81 s.", "Together these used 3.1 vCPU-hours."]}}